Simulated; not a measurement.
{"formula": "Cu2ZnSnS4", "space_group": "I-4", "property": "spin–orbit splittings at the band edges", "method": {"name": "r²SCAN with spin–orbit coupling", "program": "dft", "known_error": "In our tests on 11 semiconductors with no atom heavier than tellurium, r²SCAN's split-off energies were typically 5% under the measured ones (in Carrier and Wei, arXiv:cond-mat/0403409), while its gaps are usually too narrow, and its spin splittings have had only one test against measurement (Sakano et al., arXiv:1205.3005)."}, "notes": ["The bands, and so the gap, were made self-consistent with spin–orbit coupling, with no atom moved.", "The remaining notes are on the crystal's structure and ground state.", "r²SCAN puts Cu's and Ag's filled d levels too high, so such a compound's gap is typically 0.6 to 1.1 eV too narrow, and can close."], "caution": "Some of these results are doubtful; see the notes after them.", "structure": {"cell": {"a": 5.414, "c": 10.821}, "sites": [["Cu", "2a", 0, 0, 0], ["Cu", "2c", 0, 0.5, 0.25], ["Zn", "2b", 0, 0, 0.5], ["Sn", "2d", 0, 0.5, 0.75], ["S", "8g", 0.2423, 0.2642, 0.3791]], "relaxed_in": "r²SCAN", "starting_structure": "a measured one from the Crystallography Open Database"}, "values": {"r²SCAN_gap_without_the_coupling_eV": 0.48, "r²SCAN_gap_with_the_coupling_eV": 0.47, "valence_top_at": "Γ", "conduction_bottom_at": "Γ", "valence_spin_splitting_meV": 0, "valence_spin_splitting_coefficient_α_eV_Å": "under 0.05", "conduction_spin_splitting_meV": 0, "conduction_spin_splitting_coefficient_α_eV_Å": 0.07}, "ground_state": {"method": "r²SCAN", "program": "dft", "energy_above_hull_meV_per_atom": 2, "magnetic_order": "none"}, "notes_on_the_results": {"notes": ["r²SCAN's gap with the coupling, 0.47 eV, is well under HSE06's with spin–orbit coupling, 1.31, which can make the spin splittings many times too large.", "Without the coupling, the valence edge at Γ has three levels within 68 meV. With it, the second pair of levels there lies 70 meV lower than the first, and the third 94 meV lower. The closest fit to one threefold level has a split-off energy of 50 meV, with the reverse of the coupling's sign in p orbitals. That doesn't count as a value, since unrelated levels can fit so small an energy by chance.", "Without the coupling, the conduction edge isn't a threefold level that lies clear of the other bands, so it gets no split-off energy.", "Spins at the valence edge: the band's two branches lie within 1 meV of each other. Near Γ they have no splitting that is linear in k, or one with a coefficient under 0.05 eV Å.", "Spins at the conduction edge: the band's two branches lie within 1 meV of each other. Near Γ they part by 2αk, with a linear coefficient α of 0.07 eV Å across [0 0 1] and next to nothing along it. The spins turn the opposite way to k as k goes round the point, in Dresselhaus's pattern. Their component along any one axis makes up at most 50% of their squared length, with each direction of k weighted by its splitting squared."]}, "run_times": {"this_property": ["r²SCAN+SOC single point with band energies (8 atoms, 5×5×5 k-mesh, with a search for the band edges): 30 s on 16 vCPUs (AMD EPYC)."]}}